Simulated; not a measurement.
{"formula": "NaCrP2S6", "space_group": "P2_1/c", "property": "electric field gradients and quadrupole couplings", "method": {"name": "r²SCAN", "program": "dft", "known_error": "In our tests on 74 crystals, none a known magnet or with a U, 83 quadrupole couplings lay typically 10% from the measured ones, but small ones can be far off, and in four salts with nearly degenerate d orbitals Fe's Mössbauer splittings were mostly 1.6 to 3 times too large."}, "notes": ["The gradients are for atoms at rest. Vzz is the tensor's principal value of largest size. A coupling is the size of eQVzz/h, for the isotope's tabulated quadrupole moment Q (Stone, IAEA, INDC(NDS)-0833, 2021). A site's number counts its element's sites in the structure's order.", "The gradients are those of the magnetic state, whose order, uneven filling of the orbitals or slight distortion can give a site a gradient or an asymmetry that the structure's symmetry forbids. Where it makes a site's atoms differ, the largest is given. An NQR line leaves out the hyperfine field of that order, which would split it.", "The remaining notes are on the crystal's structure and ground state.", "r²SCAN can choose the wrong magnetic order, or give one to a crystal that really has none."], "caution": "Some of these results are doubtful; see the notes after them.", "values": {"sites": {"Na": {"Vzz_1e21_V_per_m2": 0.72, "asymmetry": 0.81, "Vzz_axis": "at 89° to its shortest bond (to S)", "isotope": "23Na", "quadrupole_coupling_size_MHz": 1.82, "highest_NQR_line_MHz": 1.0}, "Cr": {"Vzz_1e21_V_per_m2": 1.48, "asymmetry": 0.88, "isotope": "53Cr", "quadrupole_coupling_size_MHz": 5.36, "highest_NQR_line_MHz": 3.01}, "P1": {"Vzz_1e21_V_per_m2": 3.18, "asymmetry": 0.78}, "P2": {"Vzz_1e21_V_per_m2": 3.15, "asymmetry": 0.74}, "S1": {"Vzz_1e21_V_per_m2": 17.4, "asymmetry": 0.56, "isotope": "33S", "quadrupole_coupling_size_MHz": 29.2, "highest_NQR_line_MHz": 15.4}, "S2": {"Vzz_1e21_V_per_m2": 19.4, "asymmetry": 0.1, "isotope": "33S", "quadrupole_coupling_size_MHz": 32.6, "highest_NQR_line_MHz": 16.3}, "S3": {"Vzz_1e21_V_per_m2": 14.4, "asymmetry": 0.25, "isotope": "33S", "quadrupole_coupling_size_MHz": 24.2, "highest_NQR_line_MHz": 12.2}, "S4": {"Vzz_1e21_V_per_m2": 14.3, "asymmetry": 0.24, "isotope": "33S", "quadrupole_coupling_size_MHz": 24.0, "highest_NQR_line_MHz": 12.1}, "S5": {"Vzz_1e21_V_per_m2": 17.1, "asymmetry": 0.51, "isotope": "33S", "quadrupole_coupling_size_MHz": 28.6, "highest_NQR_line_MHz": 14.9}, "S6": {"Vzz_1e21_V_per_m2": 19.2, "asymmetry": 0.18, "isotope": "33S", "quadrupole_coupling_size_MHz": 32.2, "highest_NQR_line_MHz": 16.2}}}, "structure": {"cell": {"a": 7.309, "b": 5.91, "c": 22.472, "beta": 108.63}, "sites": [["Na", "4e", 0.241, 0.0683, 0.2786], ["Cr", "4e", 0.0236, 0.7484, 0.5396], ["P", "4e", 0.0837, 0.7426, 0.8852], ["P", "4e", 0.2276, 0.2433, 0.1283], ["S", "4e", 0.1558, 0.0892, 0.397], ["S", "4e", 0.1517, 0.6187, 0.3153], ["S", "4e", 0.1871, 0.5798, 0.4713], ["S", "4e", 0.2306, 0.0803, 0.547], ["S", "4e", 0.2835, 0.5905, 0.6248], ["S", "4e", 0.3726, 0.1039, 0.7067]], "relaxed_in": "r²SCAN", "starting_structure": "a calculated one from the Materials Cloud three-dimensional crystals database, as copied in the data set Massive Atomic Diversity"}, "ground_state": {"method": "r²SCAN", "program": "dft", "energy_above_hull_meV_per_atom": 12, "magnetic_order": "antiferromagnetic"}, "notes_on_the_results": {"notes": ["Where the asymmetry is near 1, Vzz's sign and axis say little.", "The remaining notes are on the crystal's structure and ground state.", "The crystal lies 12 meV per atom above another structure of this formula, one from the Materials Project in space group Fdd2.", "Without a U, the gap in r²SCAN of a compound with moments on an open d shell can be several times too narrow."]}, "run_times": {"this_property": ["r²SCAN single point with electric field gradients (40 atoms, 40 k-points, spin-polarised): 89 s on 16 vCPUs (AMD EPYC)."]}}